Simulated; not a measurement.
{"material": "amorphous Si₀.₆Sn₀.₄O₂ on GaN", "family": "amorphous insulators on GaN and silicon carbide", "design": {"channel": "GaN", "host": "Si", "guest": "Sn", "share": 0.4, "nitrogen": 0}, "what": "band alignment of amorphous Si₀.₆Sn₀.₄O₂ on GaN(0001)", "method": "The line-up is the mean of 10 stacks in r²SCAN, and the insulator's edges are the median of 6 vibrating cells in dielectric-dependent PBE0. All were quenched with the learned potential PET-MAD. The channel's edges are HSE06's, with spin–orbit coupling. The code is our DFT code, but for the channel's lattice and spin–orbit shift and the permittivity, which are VASP's. The interfaces are abrupt, with no interlayer. A stack has a gap if r²SCAN gives it over 0.3 eV at its one k-point. The others are averaged in, and the barriers are unsound if they are the majority. The optical permittivity is from r²SCAN in VASP.", "check_against_measurements": {"summary": "Barriers for holes were compared with 18 photoemission values from three groups, mostly of simple oxides on GaN. A change of insulator within one group's values was 0.63 eV off, against 1.03 eV for predicting no change, but among the metal oxides alone it was hardly better than predicting no change. Barriers for electrons failed the same check (1.6 eV off, no better than no change), and oxynitrides, the interface's own dipole and the other properties are unchecked.", "properties": {"barrier for holes": {"bar": "missed, with an error in a change of 0.63 eV, where 0.5 was allowed and predicting no change gives 1.03", "least_change_taken_as_resolved": "0.65 eV"}}, "failed": {"barrier for electrons": "an error in a change of 1.63 eV, against a bar of 0.50 and 1.60 for predicting no change"}}, "known_limit": "Against 12 measured cases on GaN and SiC, ten of this method's conduction edges were within about 0.8 eV, as often high as low. MgO's was about 3 eV too low, and that of an oxide of Al and Ti 1.5 eV too high. So a change in the barrier for electrons between insulators was no better than predicting none.", "caveats": ["By our own rule, a cell is partly crystallised if its cations' strongest Bragg peak is over half a perfect crystal's. Glassy ones have 0.15 to 0.4 of it, and some lie between.", "The hybrid's gaps of these glasses can miss those of real films by about 2 eV either way. Silica's is 9.9 eV against a measured 8.9 (Afanas'ev and Stesmans, 2000), and MgO's barriers on GaN are 2.3 eV for holes and 0.1 for electrons, against a measured 1.2 and 2.8 (Supardan and colleagues, 2019)."], "against_photoemission": "This very pair wasn't compared. In the check's SiO₂ on GaN, the barrier for holes is within 0.1 eV of the median of 2 series of measurements (whose values span 1.2 eV). This design may miss by another amount.", "percent_of_stacks_with_a_gap": 90.0, "channel_gap_ev": 3.154, "values": {"electron_barrier_ev": 0.167, "hole_barrier_ev": 2.738, "insulator_gap_ev": 6.059, "density_g_cm3": 3.423, "optical_permittivity": 2.55}, "standard_errors_of_sampling": {"electron_barrier_ev": 0.212, "hole_barrier_ev": 0.205, "insulator_gap_ev": 0.131, "density_g_cm3": 0.085, "optical_permittivity": 0.048}, "partly_crystallised_but_counted_with_the_rest": {"stacks": "0 of 10", "cells_of_the_glass": "0 of 6"}, "definitions": "The barrier for holes is the channel's valence edge less the insulator's, and that for electrons is the insulator's conduction edge less the channel's. By our own rule, the glass's valence edge passes over one filled level for every 20 anions, which in oxides usually puts it 0.2 to 0.7 eV under the highest, and with nitrogen can put it further. Its conduction edge passes over up to as many empty levels that are spread over fewer than ten atoms.", "run_times": ["r²SCAN and HSE06 on the channel's crystal in our DFT code (4 atoms): 11 s on 16 vCPUs (Intel Xeon).", "melt, quench and vibrations of the glass with PET-MAD, 6 runs (114 atoms): 1,793 to 2,736 s each on 4 vCPUs (AMD EPYC).", "r²SCAN relaxation of the glass in our DFT code, 6 runs (114 atoms): 236 to 503 s each on 16 vCPUs (AMD EPYC).", "levels of the glass in our DFT code, once with HSE06 and twice with dielectric-dependent PBE0, 6 runs (114 atoms): 287 to 449 s each on 16 vCPUs (AMD EPYC).", "melt and quench of the insulator on the channel with PET-MAD, 10 runs (297 atoms): 664 to 1,768 s each on 16 vCPUs (AMD EPYC, Intel Xeon).", "r²SCAN relaxation of the stack in our DFT code, 10 runs (387 atoms): 360 to 1,059 s each on 16 vCPUs (AMD EPYC, Intel Xeon)."]}